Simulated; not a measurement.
{"material": "amorphous Si₁O₁.₄₅N₀.₃₆ on 3C-SiC", "family": "amorphous insulators on silicon, germanium and other cubic channels", "design": {"channel": "3C-SiC", "host": "Si", "guest": "Si", "share": 0.4, "nitrogen": 0.2}, "what": "one periodic stack of amorphous Si₁O₁.₄₅N₀.₃₆ and 3C-SiC(001), with two interfaces", "formula": "C60N16O64Si104", "method": "A stack is periodic, with two abrupt interfaces on 3C-SiC(001), and has no native oxide, interlayer, hydrogen or fixed charge. Both of the channel's faces end in Si. The insulator has just enough extra anions to take the electrons of the faces' cut bonds. The insulator was melted and quenched between the faces by the learned potential PET-MAD, with every mass set to 25 u, under restraints that keep the channel whole, its back bonds free of anions, the anions apart and the film unpolarised. Then r²SCAN relaxed it for up to about eight steps at one k-point, with the channel's inner planes held, and lined up the two sides by the potentials at their atoms. The insulator's edges are medians over 6 cells of the glass alone, which PET-MAD quenched and r²SCAN relaxed. They are from PBE0 with 1/ε∞ of exact exchange, in one snapshot of PET-MAD's zero-point and 300 K vibrations. The channel's edges are HSE06's at r²SCAN's lattice, with the valence edge raised as spin–orbit coupling raises r²SCAN's. The code is our DFT code, but for the channel's lattice and spin–orbit shift and the glass's ε∞, which are VASP's.", "check_against_measurements": {"summary": "This method failed its check, against internal photoemission from one group on 12 channels and photoemission from seven groups on silicon. Between channels, a change in the insulator's conduction edge over the channel's valence edge was 0.68 eV off (root mean square), where 0.5 was allowed and predicting no change gives 0.70. A change of insulator was 0.69 eV off for electrons, against 0.64, and 0.87 for holes, against 0.92. Without silica, both were about twice as far off as predicting no change. Against internal photoemission, the conduction edges of insulators other than silica lay 0.5 eV too low on silicon, on average, and 0.5 eV too high on germanium. Barriers for holes were 0.7 eV too high on average, and Al₂O₃'s and HfO₂'s on silicon 0.9 to 2.3 eV too high. Nine of the alloy channels weren't compared, SiGe among them. The channel's gap, which the barrier for electrons subtracts, is unchecked, as are the density, the permittivity and the bonds.", "properties": {}}, "caveats": ["The potential feels no long-range field, and it sets where the ions near the interface end up, and so the interface's dipole. Melting eight pairs again in r²SCAN moved their mean barriers by up to 0.7 eV, and the standard errors leave that out.", "A stack has a gap if r²SCAN gives it over 0.3 eV at its one k-point. The others are averaged in, and the mean is unsound if they are the majority.", "By our own rule, a cell is partly crystallised if its cations' strongest Bragg peak is over half a perfect crystal's. Glassy ones have 0.15 to 0.4 of it, and some lie between.", "The hybrid's gaps of these glasses can miss those of real films by about 2 eV either way. Silica's is 9.9 eV against a measured 8.9 (Afanas'ev and Stesmans, 2000)."], "against_photoemission": "This very pair wasn't compared. In the check's SiO₂ on 3C-SiC, the insulator's conduction edge over the channel's valence edge is within 0.1 eV of one group's measured value, and the barrier for holes is 1.09 eV above what follows from that group's gap of the insulator. Nitrogen moves the valence edge, and this design may miss by another amount.", "this_stack": {"electron_barrier_ev": 3.266, "hole_barrier_ev": 1.902, "r2scan_gap_at_one_k_point_ev": 1.184}, "mean_of_all_stacks": {"electron_barrier_ev": 3.567, "hole_barrier_ev": 1.606, "percent_with_a_gap": 80.0}, "partly_crystallised": false, "strongest_bragg_peak_of_the_cations": 0.305, "mean_atom_of_the_channel_faces": {"bonds_to_insulator_anions": 1.95, "bonds_to_insulator_cations": 0.0, "bonds_along_the_face": 0.0, "share_with_under_four_bonds": 0.05}, "largest_force_left_ev_angstrom": 0.109, "quench_ps": 13.8, "structure_from_learned_potential": {"lattice_angstrom": [[8.708, 4.354, 0.0], [-4.354, 8.708, 0.0], [0.0, 0.0, 30.62]], "sites_fractional": [["Si", 0.9919, 0.9993, 0.4239], ["Si", 0.2784, 0.0934, 0.4228], ["Si", 0.2032, 0.4011, 0.4212], ["Si", 0.4867, 0.4754, 0.4321], ["Si", 0.4002, 0.7981, 0.4249], ["Si", 0.6961, 0.9015, 0.4247], ["Si", 0.5651, 0.1757, 0.4305], ["Si", 0.9289, 0.3021, 0.4291], ["Si", 0.8138, 0.6284, 0.4344], ["Si", 0.1056, 0.7039, 0.4233], ["C", 0.2447, 0.2472, 0.388], ["C", 0.3453, 0.9456, 0.3896], ["C", 0.4563, 0.6404, 0.3946], ["C", 0.5462, 0.3381, 0.3943], ["C", 0.643, 0.0496, 0.3912], ["C", 0.751, 0.7511, 0.3917], ["C", 0.8446, 0.4541, 0.399], ["C", 0.9479, 0.153, 0.3902], ["C", 0.048, 0.8513, 0.3894], ["C", 0.1517, 0.553, 0.389], ["Si", 0.0963, 0.1991, 0.3537], ["Si", 0.1976, 0.8988, 0.3541], ["Si", 0.3037, 0.5994, 0.3553], ["Si", 0.3989, 0.2969, 0.3551], ["Si", 0.4963, 0.9985, 0.3547], ["Si", 0.6016, 0.6961, 0.3567], ["Si", 0.6984, 0.3981, 0.3592], ["Si", 0.7957, 0.1025, 0.3559], ["Si", 0.8987, 0.7999, 0.3548], ["Si", 0.997, 0.5015, 0.3564], ["C", 0.15, 0.05, 0.3199], ["C", 0.45, 0.15, 0.3199], ["C", 0.35, 0.45, 0.3199], ["C", 0.65, 0.55, 0.3199], ["C", 0.55, 0.85, 0.3199], ["C", 0.85, 0.95, 0.3199], ["C", 0.75, 0.25, 0.3199], ["C", 0.05, 0.35, 0.3199], ["C", 0.95, 0.65, 0.3199], ["C", 0.25, 0.75, 0.3199], ["Si", 0.0, 0.0, 0.2844], ["Si", 0.3, 0.1, 0.2844], ["Si", 0.2, 0.4, 0.2844], ["Si", 0.5, 0.5, 0.2844], ["Si", 0.4, 0.8, 0.2844], ["Si", 0.7, 0.9, 0.2844], ["Si", 0.6, 0.2, 0.2844], ["Si", 0.9, 0.3, 0.2844], ["Si", 0.8, 0.6, 0.2844], ["Si", 0.1, 0.7, 0.2844], ["C", 0.25, 0.25, 0.2488], ["C", 0.35, 0.95, 0.2488], ["C", 0.45, 0.65, 0.2488], ["C", 0.55, 0.35, 0.2488], ["C", 0.65, 0.05, 0.2488], ["C", 0.75, 0.75, 0.2488], ["C", 0.85, 0.45, 0.2488], ["C", 0.95, 0.15, 0.2488], ["C", 0.05, 0.85, 0.2488], ["C", 0.15, 0.55, 0.2488], ["Si", 0.1, 0.2, 0.2133], ["Si", 0.2, 0.9, 0.2133], ["Si", 0.3, 0.6, 0.2133], ["Si", 0.4, 0.3, 0.2133], ["Si", 0.5, 1.0, 0.2133], ["Si", 0.6, 0.7, 0.2133], ["Si", 0.7, 0.4, 0.2133], ["Si", 0.8, 0.1, 0.2133], ["Si", 0.9, 0.8, 0.2133], ["Si", 1.0, 0.5, 0.2133], ["C", 0.15, 0.05, 0.1777], ["C", 0.45, 0.15, 0.1777], ["C", 0.35, 0.45, 0.1777], ["C", 0.65, 0.55, 0.1777], ["C", 0.55, 0.85, 0.1777], ["C", 0.85, 0.95, 0.1777], ["C", 0.75, 0.25, 0.1777], ["C", 0.05, 0.35, 0.1777], ["C", 0.95, 0.65, 0.1777], ["C", 0.25, 0.75, 0.1777], ["Si", 0.0, 0.0, 0.1422], ["Si", 0.3, 0.1, 0.1422], ["Si", 0.2, 0.4, 0.1422], ["Si", 0.5, 0.5, 0.1422], ["Si", 0.4, 0.8, 0.1422], ["Si", 0.7, 0.9, 0.1422], ["Si", 0.6, 0.2, 0.1422], ["Si", 0.9, 0.3, 0.1422], ["Si", 0.8, 0.6, 0.1422], ["Si", 0.1, 0.7, 0.1422], ["C", 0.25, 0.25, 0.1066], ["C", 0.35, 0.95, 0.1066], ["C", 0.45, 0.65, 0.1066], ["C", 0.55, 0.35, 0.1066], ["C", 0.65, 0.05, 0.1066], ["C", 0.75, 0.75, 0.1066], ["C", 0.85, 0.45, 0.1066], ["C", 0.95, 0.15, 0.1066], ["C", 0.05, 0.85, 0.1066], ["C", 0.15, 0.55, 0.1066], ["Si", 0.0996, 0.2024, 0.0727], ["Si", 0.203, 0.8989, 0.071], ["Si", 0.2997, 0.6022, 0.0725], ["Si", 0.3978, 0.3064, 0.0734], ["Si", 0.498, 0.9982, 0.0698], ["Si", 0.6034, 0.7008, 0.0685], ["Si", 0.7023, 0.4028, 0.0715], ["Si", 0.799, 0.1002, 0.0721], ["Si", 0.8957, 0.7984, 0.0696], ["Si", 0.9977, 0.5022, 0.0709], ["C", 0.1518, 0.0501, 0.0342], ["C", 0.4461, 0.1563, 0.0366], ["C", 0.3497, 0.4536, 0.0376], ["C", 0.6565, 0.5496, 0.0338], ["C", 0.5478, 0.8518, 0.0283], ["C", 0.8457, 0.9532, 0.0352], ["C", 0.7501, 0.2501, 0.0384], ["C", 0.0547, 0.3497, 0.0379], ["C", 0.9441, 0.6495, 0.0331], ["C", 0.2512, 0.7489, 0.0359], ["Si", 0.9978, 0.9952, 0.0003], ["Si", 0.2866, 0.1467, 0.007], ["Si", 0.1952, 0.4187, 0.0029], ["Si", 0.5037, 0.4945, 0.0033], ["Si", 0.3957, 0.7701, 0.9956], ["Si", 0.6957, 0.938, 0.9958], ["Si", 0.5974, 0.2189, 0.0041], ["Si", 0.9043, 0.2925, 0.0034], ["Si", 0.8095, 0.5659, 0.9916], ["Si", 0.097, 0.7036, 0.0018], ["N", 0.6164, 0.5647, 0.5534], ["O", 0.7414, 0.3153, 0.5372], ["Si", 0.4157, 0.3823, 0.647], ["O", 0.7651, 0.6449, 0.9455], ["O", 0.2281, 0.8313, 0.6836], ["Si", 0.0713, 0.933, 0.7689], ["O", 0.3024, 0.4127, 0.8903], ["Si", 0.2828, 0.9729, 0.6585], ["O", 0.1926, 0.3029, 0.7223], ["N", 0.1246, 0.133, 0.8229], ["O", 0.3887, 0.2575, 0.6128], ["O", 0.1566, 0.5484, 0.5135], ["O", 0.3596, 0.1773, 0.76], ["O", 0.9691, 0.664, 0.4524], ["Si", 0.6056, 0.4078, 0.5272], ["O", 0.8426, 0.2766, 0.8979], ["O", 0.5894, 0.443, 0.4744], ["O", 0.2877, 0.5792, 0.5755], ["N", 0.6542, 0.0658, 0.8799], ["O", 0.1111, 0.344, 0.5838], ["Si", 0.6183, 0.6098, 0.6081], ["O", 0.6429, 0.1514, 0.477], ["Si", 0.0669, 0.7138, 0.8454], ["O", 0.0127, 0.3667, 0.7793], ["N", 0.8697, 0.4217, 0.9722], ["O", 0.4104, 0.039, 0.6872], ["Si", 0.1481, 0.4263, 0.6891], ["N", 0.9291, 0.0294, 0.8902], ["Si", 0.6969, 0.2589, 0.774], ["Si", 0.1103, 0.5028, 0.7765], ["N", 0.335, 0.9198, 0.6064], ["Si", 0.8057, 0.6585, 0.894], ["O", 0.7493, 0.8026, 0.8737], ["O", 0.0292, 0.6133, 0.8058], ["N", 0.0159, 0.322, 0.6682], ["Si", 0.9242, 0.0014, 0.5749], ["O", 0.4815, 0.3045, 0.5389], ["O", 0.2571, 0.8154, 0.5302], ["O", 0.0716, 0.3608, 0.4495], ["O", 0.7637, 0.9002, 0.9492], ["O", 0.9283, 0.1396, 0.605], ["Si", 0.2858, 0.0865, 0.7959], ["Si", 0.9925, 0.2058, 0.7912], ["O", 0.3155, 0.8291, 0.9527], ["O", 0.8455, 0.9488, 0.4486], ["O", 0.607, 0.3138, 0.858], ["Si", 0.0571, 0.2317, 0.6221], ["O", 0.4555, 0.6263, 0.9743], ["Si", 0.5078, 0.8941, 0.5884], ["Si", 0.5888, 0.6903, 0.5146], ["O", 0.0475, 0.8491, 0.9769], ["N", 0.6236, 0.1562, 0.7414], ["Si", 0.2424, 0.9524, 0.5595], ["O", 0.3351, 0.4377, 0.451], ["Si", 0.0879, 0.1847, 0.7016], ["Si", 0.2868, 0.6521, 0.5256], ["O", 0.7149, 0.6719, 0.4779], ["Si", 0.0683, 0.0007, 0.8576], ["O", 0.6586, 0.4201, 0.7856], ["Si", 0.1349, 0.5036, 0.5665], ["Si", 0.9166, 0.6967, 0.6141], ["Si", 0.7714, 0.9469, 0.8979], ["O", 0.5451, 0.8574, 0.4494], ["Si", 0.9601, 0.1792, 0.9188], ["N", 0.1528, 0.1006, 0.6554], ["O", 0.1903, 0.9481, 0.8897], ["O", 0.3168, 0.0942, 0.5425], ["O", 0.0192, 0.8165, 0.7361], ["O", 0.9718, 0.6725, 0.8874], ["O", 0.4118, 0.141, 0.4505], ["N", 0.0307, 0.8728, 0.822], ["O", 0.4606, 0.31, 0.6917], ["O", 0.0038, 0.709, 0.6583], ["Si", 0.4782, 0.0489, 0.8777], ["N", 0.2391, 0.6888, 0.8671], ["O", 0.2689, 0.4609, 0.6544], ["O", 0.4319, 0.6473, 0.4979], ["O", 0.8869, 0.2279, 0.474], ["O", 0.4794, 0.5504, 0.8423], ["O", 0.628, 0.0821, 0.9766], ["O", 0.1117, 0.2301, 0.9038], ["O", 0.1369, 0.0458, 0.4497], ["O", 0.5476, 0.3542, 0.9763], ["O", 0.7759, 0.6163, 0.6249], ["O", 0.0815, 0.9839, 0.56], ["O", 0.1522, 0.561, 0.9764], ["O", 0.5619, 0.8357, 0.54], ["Si", 0.4672, 0.1664, 0.7188], ["Si", 0.3005, 0.826, 0.8988], ["N", 0.0158, 0.0973, 0.7458], ["O", 0.5529, 0.0587, 0.5836], ["O", 0.5625, 0.7672, 0.6186], ["O", 0.24, 0.9433, 0.772], ["O", 0.0073, 0.5994, 0.5822], ["Si", 0.4372, 0.1764, 0.5693], ["Si", 0.6206, 0.4662, 0.8361], ["Si", 0.2695, 0.2701, 0.9154], ["O", 0.2492, 0.7523, 0.4481], ["O", 0.5327, 0.4925, 0.6337], ["O", 0.8805, 0.8521, 0.5953], ["O", 0.2492, 0.4779, 0.8061], ["N", 0.8214, 0.2034, 0.8109], ["N", 0.2549, 0.2793, 0.9721], ["Si", 0.7739, 0.1789, 0.5081], ["O", 0.389, 0.1534, 0.91], ["O", 0.4522, 0.8861, 0.8874], ["O", 0.8213, 0.0456, 0.5356], ["Si", 0.3161, 0.5317, 0.8519], ["Si", 0.7388, 0.2108, 0.8622], ["Si", 0.1027, 0.7307, 0.6996], ["N", 0.1267, 0.5661, 0.7229], ["N", 0.9521, 0.1446, 0.9731], ["O", 0.7428, 0.544, 0.8613], ["O", 0.4055, 0.0727, 0.8314]]}, "structure_after_r2scan": {"lattice_angstrom": [[8.708, 4.354, 0.0], [-4.354, 8.708, 0.0], [0.0, 0.0, 30.62]], "sites_fractional": [["Si", 0.9938, 0.9999, 0.4235], ["Si", 0.2806, 0.0938, 0.4225], ["Si", 0.2046, 0.4011, 0.4211], ["Si", 0.4891, 0.4754, 0.4316], ["Si", 0.4015, 0.7981, 0.4246], ["Si", 0.698, 0.9013, 0.4242], ["Si", 0.568, 0.1751, 0.4303], ["Si", 0.9293, 0.3027, 0.4285], ["Si", 0.8156, 0.628, 0.4337], ["Si", 0.1072, 0.7039, 0.423], ["C", 0.2457, 0.2473, 0.3879], ["C", 0.3462, 0.9458, 0.3894], ["C", 0.4576, 0.6402, 0.3944], ["C", 0.5482, 0.3377, 0.3942], ["C", 0.6447, 0.0496, 0.3909], ["C", 0.7522, 0.7507, 0.3912], ["C", 0.8454, 0.4543, 0.3987], ["C", 0.9486, 0.1535, 0.3899], ["C", 0.0492, 0.8513, 0.3892], ["C", 0.153, 0.5531, 0.3889], ["Si", 0.0972, 0.1995, 0.3538], ["Si", 0.1984, 0.899, 0.3543], ["Si", 0.3046, 0.5996, 0.3555], ["Si", 0.3999, 0.2969, 0.3553], ["Si", 0.4972, 0.9988, 0.3549], ["Si", 0.6023, 0.6964, 0.3567], ["Si", 0.699, 0.3982, 0.3591], ["Si", 0.7967, 0.1025, 0.3559], ["Si", 0.8996, 0.8001, 0.3549], ["Si", 0.9979, 0.5016, 0.3567], ["C", 0.15, 0.05, 0.3199], ["C", 0.45, 0.15, 0.3199], ["C", 0.35, 0.45, 0.3199], ["C", 0.65, 0.55, 0.3199], ["C", 0.55, 0.85, 0.3199], ["C", 0.85, 0.95, 0.3199], ["C", 0.75, 0.25, 0.3199], ["C", 0.05, 0.35, 0.3199], ["C", 0.95, 0.65, 0.3199], ["C", 0.25, 0.75, 0.3199], ["Si", 0.0, 0.0, 0.2844], ["Si", 0.3, 0.1, 0.2844], ["Si", 0.2, 0.4, 0.2844], ["Si", 0.5, 0.5, 0.2844], ["Si", 0.4, 0.8, 0.2844], ["Si", 0.7, 0.9, 0.2844], ["Si", 0.6, 0.2, 0.2844], ["Si", 0.9, 0.3, 0.2844], ["Si", 0.8, 0.6, 0.2844], ["Si", 0.1, 0.7, 0.2844], ["C", 0.25, 0.25, 0.2488], ["C", 0.35, 0.95, 0.2488], ["C", 0.45, 0.65, 0.2488], ["C", 0.55, 0.35, 0.2488], ["C", 0.65, 0.05, 0.2488], ["C", 0.75, 0.75, 0.2488], ["C", 0.85, 0.45, 0.2488], ["C", 0.95, 0.15, 0.2488], ["C", 0.05, 0.85, 0.2488], ["C", 0.15, 0.55, 0.2488], ["Si", 0.1, 0.2, 0.2133], ["Si", 0.2, 0.9, 0.2133], ["Si", 0.3, 0.6, 0.2133], ["Si", 0.4, 0.3, 0.2133], ["Si", 0.5, 1.0, 0.2133], ["Si", 0.6, 0.7, 0.2133], ["Si", 0.7, 0.4, 0.2133], ["Si", 0.8, 0.1, 0.2133], ["Si", 0.9, 0.8, 0.2133], ["Si", 1.0, 0.5, 0.2133], ["C", 0.15, 0.05, 0.1777], ["C", 0.45, 0.15, 0.1777], ["C", 0.35, 0.45, 0.1777], ["C", 0.65, 0.55, 0.1777], ["C", 0.55, 0.85, 0.1777], ["C", 0.85, 0.95, 0.1777], ["C", 0.75, 0.25, 0.1777], ["C", 0.05, 0.35, 0.1777], ["C", 0.95, 0.65, 0.1777], ["C", 0.25, 0.75, 0.1777], ["Si", 0.0, 0.0, 0.1422], ["Si", 0.3, 0.1, 0.1422], ["Si", 0.2, 0.4, 0.1422], ["Si", 0.5, 0.5, 0.1422], ["Si", 0.4, 0.8, 0.1422], ["Si", 0.7, 0.9, 0.1422], ["Si", 0.6, 0.2, 0.1422], ["Si", 0.9, 0.3, 0.1422], ["Si", 0.8, 0.6, 0.1422], ["Si", 0.1, 0.7, 0.1422], ["C", 0.25, 0.25, 0.1066], ["C", 0.35, 0.95, 0.1066], ["C", 0.45, 0.65, 0.1066], ["C", 0.55, 0.35, 0.1066], ["C", 0.65, 0.05, 0.1066], ["C", 0.75, 0.75, 0.1066], ["C", 0.85, 0.45, 0.1066], ["C", 0.95, 0.15, 0.1066], ["C", 0.05, 0.85, 0.1066], ["C", 0.15, 0.55, 0.1066], ["Si", 0.0999, 0.2033, 0.0724], ["Si", 0.2031, 0.8992, 0.0708], ["Si", 0.2999, 0.6024, 0.0723], ["Si", 0.397, 0.3066, 0.0731], ["Si", 0.4985, 0.9984, 0.0696], ["Si", 0.6034, 0.7007, 0.0683], ["Si", 0.7028, 0.4027, 0.0712], ["Si", 0.7989, 0.1002, 0.0719], ["Si", 0.8963, 0.799, 0.0695], ["Si", 0.9977, 0.502, 0.0706], ["C", 0.1521, 0.0507, 0.0345], ["C", 0.4462, 0.1559, 0.0368], ["C", 0.3496, 0.4541, 0.0376], ["C", 0.657, 0.5498, 0.0337], ["C", 0.5489, 0.8522, 0.0283], ["C", 0.8463, 0.9535, 0.035], ["C", 0.7503, 0.2498, 0.0382], ["C", 0.0544, 0.3499, 0.0378], ["C", 0.9448, 0.65, 0.033], ["C", 0.2521, 0.7495, 0.0357], ["Si", 0.9986, 0.9959, 0.0003], ["Si", 0.2884, 0.1439, 0.0062], ["Si", 0.1955, 0.4181, 0.0027], ["Si", 0.5037, 0.4948, 0.0034], ["Si", 0.3976, 0.7714, 0.996], ["Si", 0.6971, 0.9377, 0.9957], ["Si", 0.5974, 0.2182, 0.0041], ["Si", 0.9041, 0.2932, 0.0031], ["Si", 0.8111, 0.5671, 0.9918], ["Si", 0.0982, 0.7037, 0.0018], ["N", 0.6231, 0.5673, 0.5527], ["O", 0.7456, 0.3157, 0.537], ["Si", 0.4263, 0.3843, 0.647], ["O", 0.7715, 0.6474, 0.9453], ["O", 0.2392, 0.8324, 0.6835], ["Si", 0.0801, 0.935, 0.7687], ["O", 0.3085, 0.4139, 0.8904], ["Si", 0.2925, 0.9743, 0.6585], ["O", 0.205, 0.3024, 0.7218], ["N", 0.1345, 0.135, 0.8224], ["O", 0.3991, 0.2591, 0.6129], ["O", 0.1635, 0.5492, 0.5137], ["O", 0.3718, 0.1784, 0.76], ["O", 0.9706, 0.6641, 0.4517], ["Si", 0.6113, 0.4102, 0.5268], ["O", 0.8512, 0.2788, 0.8973], ["O", 0.5933, 0.4451, 0.4739], ["O", 0.2956, 0.5814, 0.5756], ["N", 0.6622, 0.068, 0.8793], ["O", 0.1201, 0.3445, 0.5836], ["Si", 0.6279, 0.6121, 0.6076], ["O", 0.6456, 0.1501, 0.4771], ["Si", 0.0755, 0.7161, 0.8453], ["O", 0.024, 0.3686, 0.7784], ["N", 0.869, 0.4225, 0.972], ["O", 0.4199, 0.0417, 0.6868], ["Si", 0.1591, 0.4271, 0.6893], ["N", 0.9358, 0.0302, 0.8896], ["Si", 0.7048, 0.2625, 0.7737], ["Si", 0.1209, 0.5051, 0.7767], ["N", 0.3441, 0.9216, 0.6062], ["Si", 0.8132, 0.6602, 0.8939], ["O", 0.7566, 0.8039, 0.8732], ["O", 0.0392, 0.6153, 0.8056], ["N", 0.0268, 0.3233, 0.6683], ["Si", 0.933, 0.0035, 0.5747], ["O", 0.4874, 0.3068, 0.5385], ["O", 0.2638, 0.8174, 0.5301], ["O", 0.072, 0.3616, 0.4488], ["O", 0.7672, 0.9028, 0.9489], ["O", 0.9365, 0.1411, 0.6049], ["Si", 0.2958, 0.0885, 0.7958], ["Si", 0.0022, 0.2084, 0.791], ["O", 0.3204, 0.8323, 0.9528], ["O", 0.8473, 0.9495, 0.4477], ["O", 0.6158, 0.3147, 0.8566], ["Si", 0.0656, 0.2328, 0.6222], ["O", 0.4562, 0.6268, 0.9746], ["Si", 0.516, 0.8962, 0.5877], ["Si", 0.5931, 0.6922, 0.5139], ["O", 0.0495, 0.8495, 0.9772], ["N", 0.6364, 0.1583, 0.7401], ["Si", 0.2507, 0.9548, 0.5595], ["O", 0.3376, 0.4374, 0.4503], ["Si", 0.0978, 0.1856, 0.7014], ["Si", 0.2927, 0.654, 0.5258], ["O", 0.718, 0.6738, 0.4773], ["Si", 0.0767, 0.0034, 0.8574], ["O", 0.6654, 0.4236, 0.7849], ["Si", 0.1434, 0.5044, 0.5666], ["Si", 0.9268, 0.6982, 0.6143], ["Si", 0.7781, 0.9481, 0.8977], ["O", 0.5466, 0.8572, 0.4485], ["Si", 0.9667, 0.1798, 0.9187], ["N", 0.1614, 0.1011, 0.6551], ["O", 0.1979, 0.9496, 0.8896], ["O", 0.3258, 0.0958, 0.5425], ["O", 0.0301, 0.8184, 0.7356], ["O", 0.9793, 0.6743, 0.887], ["O", 0.4146, 0.1398, 0.4499], ["N", 0.0411, 0.875, 0.8217], ["O", 0.4717, 0.3123, 0.6915], ["O", 0.0156, 0.7081, 0.6582], ["Si", 0.486, 0.0508, 0.8779], ["N", 0.2478, 0.6907, 0.867], ["O", 0.2791, 0.4624, 0.6543], ["O", 0.436, 0.6483, 0.4976], ["O", 0.8876, 0.2293, 0.4735], ["O", 0.4877, 0.5515, 0.8429], ["O", 0.6272, 0.081, 0.9768], ["O", 0.1182, 0.2296, 0.903], ["O", 0.1386, 0.0465, 0.4489], ["O", 0.5474, 0.3541, 0.9767], ["O", 0.7855, 0.6181, 0.6243], ["O", 0.0902, 0.9877, 0.5595], ["O", 0.1527, 0.5609, 0.9765], ["O", 0.5656, 0.8382, 0.5389], ["Si", 0.4778, 0.1683, 0.7186], ["Si", 0.308, 0.8282, 0.8991], ["N", 0.0251, 0.0994, 0.7456], ["O", 0.5622, 0.0603, 0.583], ["O", 0.5736, 0.7702, 0.6175], ["O", 0.2489, 0.9465, 0.7714], ["O", 0.0164, 0.6004, 0.5822], ["Si", 0.446, 0.1783, 0.5693], ["Si", 0.629, 0.4682, 0.8358], ["Si", 0.2752, 0.2713, 0.9158], ["O", 0.2507, 0.7527, 0.4477], ["O", 0.5423, 0.4951, 0.6332], ["O", 0.892, 0.8535, 0.5952], ["O", 0.2591, 0.4793, 0.8062], ["N", 0.8307, 0.2077, 0.8102], ["N", 0.2563, 0.2788, 0.972], ["Si", 0.777, 0.179, 0.5079], ["O", 0.3955, 0.1552, 0.9098], ["O", 0.46, 0.8882, 0.8879], ["O", 0.8297, 0.0468, 0.5353], ["Si", 0.3242, 0.5332, 0.8523], ["Si", 0.7482, 0.2125, 0.8616], ["Si", 0.1141, 0.7318, 0.6996], ["N", 0.1388, 0.5673, 0.723], ["N", 0.9539, 0.1454, 0.9727], ["O", 0.7513, 0.5453, 0.861], ["O", 0.4153, 0.0731, 0.8312]]}, "definitions": "The barrier for holes is the channel's valence edge less the insulator's, and that for electrons is the insulator's conduction edge less the channel's. By our own rule, the glass's valence edge passes over one filled level for every 20 anions, which in oxides usually puts it 0.2 to 0.7 eV under the highest, and with nitrogen can put it further. Its conduction edge passes over up to as many empty levels that are spread over fewer than ten atoms.", "run_times": ["r²SCAN and HSE06 on the channel's crystal in our DFT code (8 atoms): 9 s on 16 vCPUs (AMD EPYC).", "melt, quench and vibrations of the glass with PET-MAD, 6 runs (121 atoms): 1,526 to 1,768 s each on 4 vCPUs (Intel Xeon).", "r²SCAN relaxation of the glass in our DFT code, 6 runs (121 atoms): 119 to 493 s each on 16 vCPUs (AMD EPYC, Intel Xeon).", "levels of the glass in our DFT code, once with HSE06 and twice with dielectric-dependent PBE0, 6 runs (121 atoms): 172 to 542 s each on 16 vCPUs (AMD EPYC, Intel Xeon).", "melt and quench of the insulator on the channel with PET-MAD, 10 runs (244 atoms): 633 to 1,886 s each on 16 vCPUs (AMD EPYC, Intel Xeon).", "r²SCAN relaxation of the stack in our DFT code, 10 runs (244 atoms): 61 to 197 s each on 16 vCPUs (AMD EPYC, Intel Xeon)."]}